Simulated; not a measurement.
{"formula": "SrCaPdPt", "space_group": "Amm2", "property": "optical response and colour of a metal", "method": {"name": "r²SCAN", "program": "dft", "known_error": "In our tests on 21 metals, its reflectance near 633 nm missed the measured one by 4 percentage points in the median, but by 19 to 28 in copper, TiN and AuAl₂, and in an earlier test by 38 in VN."}, "notes": ["The spectrum is that of independent particles, without local fields or spin–orbit coupling. The free electrons' damping isn't calculated, but taken as 0.1 eV. The transitions between bands are smeared by 0.1 eV, and their lifetimes, which would smooth peaks and dips, are left out.", "A reflectance is a flat surface's at normal incidence, and the colour is that of its mirror reflection in daylight. They and ε are means over polarisations. The film is free-standing and has that mean ε, and the sunlight is AM1.5G. The sphere is far smaller than the wavelength, and a value for a range is a mean over photon energy.", "The lowest plasmon is taken as the first energy at which ε₁ rises through zero with an ε₂ under 2, or under 5 if that zero is sharp. The strongest peak of energy loss can lie far higher."], "caution": "The crystal's structure or ground state is in some doubt; see the notes after the results.", "values": {"unscreened_plasma_energy_of_free_electrons_eV": 1.63, "least_unscreened_plasma_energy_over_polarisations_eV": 1.16, "polarisation_of_plasmon_and_onset": "along a", "lowest_plasmon_eV": 6.57, "interband_onset_eV": null, "reflectance_percent": {"450 nm": 48, "550 nm": 46, "633 nm": 47, "650 nm": 48}, "permittivity_at_633_nm": {"ε1": 1.1, "ε2": 13}, "interband_ε2": {"0.5 eV": 40, "0.75 eV": 32, "1 eV": 27, "1.25 eV": 24, "1.5 eV": 18, "2 eV": 13, "3 eV": 9.2, "5 eV": 5.1}, "colour_CIELAB": {"L*": 73, "a*": 1, "b*": -1, "C*": 2}, "sunlight_absorbed_by_an_opaque_piece_percent": 50, "daylight_through_a_10_nm_film_percent": 33, "width_of_hyperbolic_range_eV": 0.0, "absorption_of_a_small_sphere_in_water_um2_per_um3": {"400 to 700 nm": 19, "700 to 1350 nm": 6.2}, "mean_interband_ε2_from_800_to_2500_nm": 27}, "structure": {"cell": {"a": 4.431, "b": 4.071, "c": 11.007}, "sites": [["Sr", "2a", 0, 0, 0], ["Ca", "2b", 0.5, 0, 0.2793], ["Pd", "2b", 0.5, 0, 0.5724], ["Pt", "2a", 0, 0, 0.72]], "relaxed_in": "r²SCAN", "starting_structure": "a calculated one from the Alexandria database"}, "ground_state": {"method": "r²SCAN", "program": "dft", "energy_above_hull_meV_per_atom": 43, "magnetic_order": "none"}, "notes_on_the_results": {"notes": ["The free electrons' plasma energy is 1.63 eV (2.2 along a, 1.2 along b and 1.3 along c). The plasmon is given for light polarised along a, where the crystal conducts best. That polarisation's ε₁ first rises through zero at 0.19 eV, but with an ε₂ of 159 that is too damped to count as a plasmon. The lowest zero that is sharp, or has little loss, is the plasmon at 6.57 eV. By axis, the lowest plasmons are: 6.57 eV (a zero at 0.19 eV is too damped) along a, none under 8 eV (a zero at 0.14 eV is too damped) along b and none under 8 eV (a zero at 0.12 eV is too damped) along c.", "For light polarised along a, the ε₂ of the transitions between bands is already over 1 at 0.3 eV, the lowest energy that is looked at, so no onset is given. A clear window, in which it stays under 1 just above the plasmon, is looked for only where the plasmon lies under 5 eV.", "At 633 nm, by axis, ε is −5.5 + 13i along a, 4.2 + 14i along b and 4.6 + 12i along c. Depending on the polarisation, it reflects 57% along a, 44% along b and 41% along c, a contrast of 16 points.", "The absorption of a small sphere of it in water has no strong, clear peak between 0.5 and 5 eV, but rises to 95 μm² per μm³ by 5 eV. The sphere's plasmon needs ε₁ near −3.5 and a small ε₂.", "From 0.98 eV to 3.64 eV, ε₁ is negative for one polarisation and positive for another, and that is the widest of several such stretches. But to count as hyperbolic it has to be larger in size than ε₂ in both, and no such range is 0.05 eV wide. Within that stretch it comes nearest at 1.80 eV, where ε is −7.0 + 18i along a, 6.3 + 16i along b and 4.4 + 13i along c.", "The remaining notes are on the crystal's structure and ground state.", "The ground state's bands, in r²SCAN, touch or overlap only slightly, and that functional can close a real gap."]}, "run_times": {"this_property": ["r²SCAN single point with independent-particle optics (4 atoms, 576 k-points, 78 bands, k·p interpolation between the k-points): 2.5 min on 4 vCPUs (Intel Xeon)."]}}